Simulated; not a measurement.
{"formula": "Cs2SmYS4", "space_group": "P2/m", "property": "band gap", "method": {"name": "HSE06, without phonons or spin–orbit coupling", "program": "our DFT code", "known_error": "In our tests on six semiconductors with 4f electrons in the core, HSE06's gap was narrower than the measured one, mostly an edge of absorption, by 0.35 eV on average and by up to 0.6."}, "notes": ["Real 4f levels can lie within the gap, and absorb light below it.", "Coordinates of k are in the reciprocal axes of the conventional cell.", "The remaining notes are on the crystal's structure and ground state.", "Sm is calculated as trivalent, with its 4f electrons held in the core, so their moment and levels are left out. Its PAW file is pslibrary's, regenerated with an added f projector that was set by agreement with VASP.", "Sm's empty 4f level may really lie below the conduction band, and narrow the gap."], "structure": {"cell": {"a": 7.109, "b": 4.104, "c": 8.377, "beta": 106.42}, "sites": [["Cs", "1a", 0, 0, 0], ["Cs", "1e", 0.5, 0.5, 0], ["Sm", "1f", 0, 0.5, 0.5], ["Y", "1g", 0.5, 0, 0.5], ["S", "2m", 0.233, 0, 0.6856], ["S", "2n", 0.2765, 0.5, 0.3161]], "relaxed_in": "r²SCAN+rVV10", "starting_structure": "a calculated one from the Alexandria database"}, "values": {"band_gap_eV": 3.01, "gap_type": "direct", "valence_top_at": "Γ", "conduction_bottom_at": "Γ", "least_direct_gap_eV": 3.01}, "ground_state": {"method": "r²SCAN+rVV10", "program": "our DFT code", "energy_above_hull_meV_per_atom": 5, "band_gap_eV": 2.41, "magnetic_order_without_4f_moments": "none"}, "notes_on_the_results": {"notes": ["The conduction bands are as low at the zone-boundary point k = (0.5, 0.5, −0.5), to within 0.01 eV."]}, "run_times": {"this_property": ["Our DFT code, HSE06 single point with band energies (8 atoms, 50 k-points, bands at 7 k-points): 2.0 min on 16 vCPUs (Intel Xeon)."]}}